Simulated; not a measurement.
{"material": "amorphous Ta₅₄Si₁₀Te₃₆ oxide", "nominal_atomic_percent": {"O": 69.42, "Si": 3.06, "Ta": 16.51, "Te": 11.01}, "how_its_cells_were_made": "The learned potential PET-MAD-S 1.6 cooled 6 melts of about 99 atoms (starting temperature 4100 to 4500 K) at 90 to 98 K/ps, with its pressure corrected to DFT's, to 45% of their starting temperature, and then to 300 K in a few ps. VASP, in r²SCAN+rVV10 without spin, then relaxed each glass's atoms and volume at 0 K. Springs kept the hot anions from pairing. So fast a quench leaves more disorder than a real glass has, and the composition may really crystallise or unmix.", "cell": "Number 4 of 6. One cell's values scatter about the glass's.", "atoms_in_the_cell": {"O": 68, "Si": 3, "Ta": 16, "Te": 11}, "structure": {"method": "A learned potential's quench, last relaxed in r²SCAN+rVV10 by our DFT code.", "cubic_cell_side_angstrom": 11.204, "positions_angstrom": {"O": [[1.16, 9.73, 0.09], [0.53, 10.66, 8.84], [6.91, 4.35, 8.63], [1.27, 5.86, 4.86], [8.4, 3.39, 3.76], [7.84, 6.1, 3.6], [6.69, 1.51, 4.92], [2.44, 9.17, 7.35], [5.75, 4.66, 0.32], [5.44, 1.44, 11.19], [4.86, 10.67, 5.22], [2.93, 0.56, 0.43], [4.05, 3.03, 1.91], [10.18, 10.95, 11.03], [2.55, 8.68, 4.76], [3.54, 4.19, 7.16], [4.23, 6.53, 5.12], [0.02, 9.78, 3.56], [8.03, 4.52, 1.36], [7.96, 2.81, 10.33], [2.67, 6.21, 9.86], [4.73, 7.36, 8.22], [9.25, 8.29, 5.84], [2.15, 5.24, 1.26], [10.92, 4.62, 3.09], [0.14, 5.54, 10.82], [1.45, 3.71, 5.93], [6.64, 7.03, 1.41], [5.49, 0.5, 2.62], [6.74, 7.87, 5.0], [3.02, 7.93, 1.21], [0.1, 10.17, 6.09], [7.95, 1.03, 1.23], [9.87, 8.03, 11.06], [5.79, 1.05, 8.09], [4.92, 9.99, 0.41], [6.47, 6.48, 10.0], [3.66, 3.94, 10.42], [8.24, 2.7, 6.67], [7.4, 7.05, 7.53], [0.56, 1.67, 7.35], [3.6, 4.2, 4.18], [2.31, 6.7, 7.02], [3.31, 1.42, 6.66], [3.18, 1.76, 9.14], [7.03, 9.6, 1.85], [1.75, 2.81, 0.32], [3.29, 9.09, 9.93], [0.85, 8.03, 9.14], [8.68, 8.8, 3.49], [9.11, 0.05, 6.22], [6.99, 5.03, 5.95], [9.41, 9.52, 8.69], [10.46, 2.56, 5.07], [8.94, 5.66, 10.37], [1.33, 3.78, 8.94], [10.42, 2.31, 0.09], [9.07, 0.32, 3.84], [9.69, 5.56, 5.65], [6.56, 8.95, 9.11], [7.47, 10.98, 10.34], [9.25, 0.9, 8.79], [4.4, 5.8, 2.24], [0.36, 7.33, 1.72], [2.61, 10.2, 2.51], [0.53, 0.91, 2.01], [5.07, 8.53, 3.37], [6.08, 4.08, 3.2]], "Si": [[4.53, 4.29, 2.85], [7.62, 4.56, 2.93], [6.3, 7.4, 8.67]], "Ta": [[1.82, 4.65, 10.61], [2.91, 5.24, 5.68], [8.7, 1.89, 4.88], [3.81, 2.33, 0.16], [3.06, 9.76, 0.56], [10.96, 9.25, 10.06], [2.14, 2.84, 7.53], [8.08, 6.67, 5.78], [10.64, 0.23, 7.58], [6.35, 11.16, 1.01], [9.65, 9.9, 4.78], [7.46, 4.58, 10.57], [11.01, 4.46, 4.83], [7.0, 8.08, 2.99], [8.9, 1.24, 10.82], [2.85, 7.72, 8.76]], "Te": [[6.57, 3.51, 7.01], [7.69, 10.39, 8.53], [5.11, 6.42, 0.46], [10.03, 6.34, 0.7], [1.28, 8.29, 6.15], [4.08, 0.39, 8.09], [0.73, 1.12, 0.07], [4.98, 1.09, 4.34], [4.59, 8.43, 5.21], [2.01, 6.76, 2.36], [1.32, 11.14, 3.43]]}}, "density": {"method": "The volume that VASP's r²SCAN+rVV10 gave after the learned potential's quench.", "known_error": "It was 4% from the measured density (root mean square) in 45 oxide glasses and dense films.", "g_per_cm3": 6.46}, "thermal_conductivity": {"method": "Calculated by the harmonic theory of Allen and Feldman, in r²SCAN+rVV10 without spin, by our plane-wave PAW DFT code. That relaxed the cell's atoms again at its volume, to 0.003 eV/Å, and found its force constants by perturbation theory, at 500 eV and Γ. They were interpolated to 4×4×4 wavevectors, with the long-ranged forces of the Born charges. A mode's diffusivity sums its couplings to the others by the heat flux, and we gave that sum's delta function a Gaussian's standard deviation of 1.1 meV, which is four spacings of the lower half of the modes. The modes have Bose–Einstein statistics, and the structure is frozen at every temperature. Anharmonicity, the long free paths of sound waves, any electrons' heat and a film's interfaces are left out.", "known_error": "It usually reads low, and it failed its check on films. For about 55 bulk oxide glasses at room temperature, it gave a median 0.8 of the measured value, and 0.65 to 1.1 for eight in ten. About a quarter of those were measured as diffusivities, which we multiplied by our own heat capacities. For 19 oxide and nitride films the median was 0.8 too, but that range was 0.5 to 1.6, and it predicted the changes between one laboratory's films no better than assuming none. In–Zn and In–Ga–Zn oxides read 0.45 to 0.75, and no oxide of Hf or Zr could be checked. Other temperatures are nearly unchecked, and the cold values can be much lower still, as Si₃N₄'s was at 100 K.", "at_300_k_w_per_m_k": 0.642, "along_x_y_and_z_at_300_k_w_per_m_k": [0.697, 0.676, 0.553], "by_temperature_w_per_m_k": {"100 K": 0.346, "150 K": 0.458, "200 K": 0.538, "250 K": 0.598, "300 K": 0.642, "400 K": 0.701, "500 K": 0.736, "600 K": 0.758}}, "dielectric_response": {"method": "Perturbation theory in r²SCAN+rVV10 by our DFT code, on a shifted 2×2×2 mesh, with the ions' part from the harmonic modes at Γ. One soft mode can dominate that part in a cell.", "known_error": "These weren't themselves checked against measurements. In 356 oxide cells both constants were a median 2% above those of a method in VASP, whose static constant erred by about 25% against measured oxides. That one was 1.6 to 1.8 times too high for five of nine films with much La or Zr, and only 0.4 to 0.6 of the four highest measured constants, those of Nb₂O₅, SrTa₂O₆, LaLuO₃ and a bismuth borate.", "electronic_dielectric_constant": 4.28, "static_dielectric_constant": 24.1, "mean_born_charges_e": {"O": -2.4, "Si": 4.12, "Ta": 6.48, "Te": 4.31}}, "run_times": ["r²SCAN+rVV10 relaxation, perturbation theory with a field and Allen–Feldman sums in our DFT code (98 atoms): 672 s on 16 vCPUs (AMD EPYC)."]}